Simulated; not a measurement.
{"formula": "ScHfNiPt", "space_group": "F-43m", "property": "relaxed structure and formation energy", "method": {"name": "r²SCAN", "program": "dft", "known_error": "On alloys and other crystals with few anions or none in our tests, it missed measured formation enthalpies by 0.05 eV per atom and volumes by 1.5% on average. Its competing phases and elements may have used any of our builds. Put on one zero, their energies agreed within 0.13 meV per atom in nine of ten, but about one magnetic run in fifty ended in another state."}, "notes": ["A learned potential took the relaxation's first steps, and DFT finished it. No distortion of lower symmetry was looked for, except any that an order of spins or orbitals brings, so the crystal may be unstable against one.", "The values with spin–orbit coupling rest on a further run, with no atom moved. All the others leave it out.", "The hull is built from a list of measured and predicted phases of these elements, in the same method. Most of those were relaxed by a learned potential and then loosely by DFT, which in a few left the potential's cell as it was.", "In our tests the cohesive energies of 22 transition metals missed by 0.4 eV per atom on average, and a compound carries its elements' errors in proportion.", "The states at the Fermi level are averaged over about 0.1 eV.", "Our list of phases has no other structure of this formula, so none was compared."], "structure": {"cell": {"a": 6.472}, "sites": [["Sc", "4a", 0, 0, 0], ["Hf", "4b", 0.5, 0.5, 0.5], ["Ni", "4c", 0.25, 0.25, 0.25], ["Pt", "4d", 0.75, 0.75, 0.75]], "relaxed_in": "r²SCAN", "before_relaxation": {"source": "a calculated one from the Alexandria database", "space_group": "F-43m", "cell": {"a": 6.505}, "sites": [["Sc", "4a", 0, 0, 0], ["Hf", "4b", 0.5, 0.5, 0.5], ["Ni", "4c", 0.25, 0.25, 0.25], ["Pt", "4d", 0.75, 0.75, 0.75]]}}, "values": {"formation_energy_eV_per_atom": -0.802, "energy_above_hull_meV_per_atom": 108, "cohesive_energy_eV_per_atom": 5.98, "band_gap_eV": 0.0, "states_at_fermi_level_per_eV_per_atom": 0.76, "unenhanced_sommerfeld_coefficient_mJ_per_K2_per_mol_of_atoms": 1.79, "density_g_per_cm3": 11.69, "volume_Å3_per_atom": 16.94, "magnetic_order": "none", "formation_energy_with_spin_orbit_eV_per_atom": -0.803, "band_gap_with_spin_orbit_eV": 0.0, "states_at_fermi_level_with_spin_orbit_per_eV_per_atom": 0.74, "dimensions_of_bonding": 3, "is_polar": false, "nearest_neighbours_Å": {"Hf–Ni": 2.8, "Sc–Ni": 2.8, "Sc–Pt": 2.8}, "neighbours": {"Sc": "4 Ni at 2.80 Å, 4 Pt at 2.80 Å and 6 Hf at 3.24 Å", "Hf": "4 Ni at 2.80 Å, 4 Pt at 2.80 Å and 6 Sc at 3.24 Å", "Ni": "4 Sc at 2.80 Å, 4 Hf at 2.80 Å and 6 Pt at 3.24 Å", "Pt": "4 Sc at 2.80 Å, 4 Hf at 2.80 Å and 6 Ni at 3.24 Å"}, "lowest_mixture_of_other_formulas": [{"formula": "HfNi", "space_group": "Cmcm", "share_of_atoms": 0.5, "formation_energy_eV_per_atom": -0.5, "structure_is_from": "the Materials Project"}, {"formula": "ScPt", "space_group": "Cmcm", "share_of_atoms": 0.5, "formation_energy_eV_per_atom": -1.32, "structure_is_from": "OQMD"}], "energy_above_that_mixture_meV_per_atom": 108}, "notes_on_the_results": {"notes": ["The formation energy is relative to hcp Sc (ferromagnetic in r²SCAN, unlike the real metal; the moments lower that metal by about 40 meV per Sc atom), hcp Hf, ferromagnetic fcc Ni and fcc Pt.", "The ScPt in the mixture lies 15 meV per atom below a measured form, which is in space group Pm-3m (COD 1523662).", "No lower state came from starting with parallel or opposed spins."]}, "run_times": {"relaxation_and_ground_state": ["The learned potential PET-OMat, first guess at the structure, which DFT may not use (4 atoms): 7 s on 4 vCPUs (AMD EPYC).", "r²SCAN single point, 7 runs: from 4 s (4 atoms, 8×8×8 k-mesh, light settings) to 31 s (8 atoms, 256 k-points, spin-polarised, light settings) on 4 vCPUs, summing to 89 s.", "r²SCAN relaxation, 2 runs (4 atoms, 4 steps): 10 s (8×8×8 k-mesh) and 21 s (15×15×15 k-mesh) on 4 vCPUs (Intel Xeon).", "r²SCAN single point with band energies (4 atoms, 9×9×9 k-mesh, bands at 108 k-points): 10 s on 4 vCPUs (AMD EPYC).", "r²SCAN single point with density of states (4 atoms, 2,000 k-points): 13 s on 4 vCPUs (AMD EPYC).", "r²SCAN+SOC single point with density of states (4 atoms, 2,000 k-points): 12 s on 16 vCPUs (AMD EPYC).", "Together these used 13 vCPU-minutes."]}}